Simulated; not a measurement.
{"formula": "ReTe2Cl12", "space_group": "P-1", "property": "altermagnetism and spin splitting", "method": {"name": "r²SCAN+rVV10", "program": "dft", "known_error": "Its classing of a given order agreed with a second analysis for all 137 antiferromagnets in our tests, so it is as sure as the calculated order and structure."}, "notes": ["These values belong to the calculated collinear order, which may well not be the real one, and another order would have others.", "The values leave out spin–orbit coupling.", "The remaining notes are on the crystal's structure and ground state.", "Without a U, the gap in r²SCAN+rVV10 of a compound with moments on an open d shell can be several times too narrow.", "With spin–orbit coupling a gap in r²SCAN+rVV10 is usually too narrow, so it needn't be nearer the real one than the gap without.", "The magnetic orders were compared without spin–orbit coupling, which is strong on Re, and can change which is lowest.", "r²SCAN+rVV10 can choose the wrong magnetic order, or give one to a crystal that really has none."], "caution": "The crystal's structure or ground state is in some doubt; see the notes after the results.", "values": {"is_altermagnet": false, "largest_spin_moment_within_a_sphere_μB": 1.75}, "structure": {"cell": {"a": 6.472, "b": 6.933, "c": 10.589, "alpha": 71.52, "beta": 88.54, "gamma": 64.7}, "sites": [["Re", "1a", 0, 0, 0], ["Te", "2i", 0.2578, 0.5034, 0.75], ["Cl", "2i", -0.0026, 0.2408, 0.7845], ["Cl", "2i", 0.0283, 0.2646, 0.4342], ["Cl", "2i", 0.0789, 0.2218, 0.1018], ["Cl", "2i", 0.3989, 0.7818, 0.0104], ["Cl", "2i", 0.4383, 0.7429, 0.6941], ["Cl", "2i", 0.4897, 0.2633, 0.6387]], "relaxed_in": "r²SCAN+rVV10", "starting_structure": "a calculated one from the Materials Project"}, "ground_state": {"method": "r²SCAN+rVV10", "program": "dft", "energy_above_hull_meV_per_atom": 0, "magnetic_order": "antiferromagnetic"}, "notes_on_the_results": {"notes": ["In the calculated order, spins are parallel out to 6.47 Å, and opposed in all of the Re–Re pairs at 6.93 Å and in all at 7.18 Å. The real crystal's pattern can be another.", "It isn't an altermagnet, since a translation takes one spin's atoms to the other's, which makes the two spins' bands the same at every k-point. None of the orders that were searched is one.", "The remaining notes are on the crystal's structure and ground state.", "The ground state's band edges weren't searched for again with spin–orbit coupling, so its gap with that may be too wide."]}}